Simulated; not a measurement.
{"formula": "Ba6TeSe3S2", "space_group": "C2/m", "property": "effective masses", "method": {"name": "r²SCAN+rVV10 without spin–orbit coupling or phonons, as the bare bands' conductivity masses, averaged over each edge's carriers at 300 K", "program": "The DFT code and BoltzTraP2 26.3.1", "known_error": "In our tests against HSE06 with spin–orbit coupling, r²SCAN's mean masses were 8% off for the electrons of 12 semiconductors and 13% off for the holes of nine, which were mostly too light."}, "notes": ["A carrier's mass is the harmonic mean over directions.", "The distance to the next band is the least at one k-point, among the states within 0.1 eV of the edge.", "Spin–orbit coupling on its heavy atoms can change the masses markedly.", "Coordinates of k are in the reciprocal axes of the conventional cell.", "The remaining notes are on the crystal's structure and ground state.", "The gap in r²SCAN+rVV10 is typically 20 to 30% too narrow, by our tests.", "With spin–orbit coupling a gap in r²SCAN+rVV10 is usually too narrow, so it needn't be nearer the real one than the gap without."], "structure": {"cell": {"a": 20.36, "b": 4.671, "c": 9.36, "beta": 103.25}, "sites": [["Ba", "4i", 0.1692, 0, 0.5786], ["Ba", "4i", 0.1714, 0, 0.0923], ["Ba", "4i", 0.4971, 0, 0.7367], ["Te", "2a", 0, 0, 0], ["Se", "2c", 0, 0, 0.5], ["Se", "4i", 0.3349, 0, 0.169], ["S", "4i", 0.3315, 0, 0.6632]], "relaxed_in": "r²SCAN+rVV10", "starting_structure": "a calculated one from the Alexandria database"}, "values": {"electron_mass_mₑ": 0.42, "electron_masses_by_direction_mₑ": {"at 3° from the normal to the bc plane": 0.45, "across that direction": 0.41}, "electron_density_of_states_mass_mₑ": 0.93, "effective_density_of_conduction_states_at_300_K_per_cm3": 2.3e+19, "conduction_bottom_at": "zone-boundary point k = (1, 0, 0)", "distance_to_the_next_conduction_band_eV": 0.5, "hole_mass_mₑ": 0.74, "hole_masses_by_direction_mₑ": {"along b": 0.4, "along c": 0.71, "normal to the bc plane": 5.9}, "hole_density_of_states_mass_mₑ": 1.0, "effective_density_of_valence_states_at_300_K_per_cm3": 2.6e+19, "valence_top_at": "Γ", "distance_to_the_next_valence_band_eV": 0.03}, "ground_state": {"method": "r²SCAN+rVV10", "program": "dft", "energy_above_hull_meV_per_atom": 25, "magnetic_order": "none"}, "run_times": {"this_property": ["r²SCAN+rVV10 single point with band energies, 6 runs (12 atoms, 25 k-points): from 12 s (bands at 46 k-points) to 33 s (bands at 277 k-points) on 16 vCPUs (AMD EPYC), summing to 2.8 min.", "BoltzTraP2, band interpolation and Boltzmann transport (12 atoms, 8 bands, 811 irreducible k-points): 30 s on 4 vCPUs (AMD EPYC).", "Together these used 46 vCPU-minutes."]}}